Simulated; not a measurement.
{"formula": "Mg2Al2Se5", "space_group": "P-3m1", "property": "point defect", "of": {"defect": "interstitial Al"}, "method": {"name": "r²SCAN+rVV10 supercell at one k-point, searched from several starting structures in PBEsol, corrected for its size, and set against HSE06's band edges", "program": "VASP 6.6.1, with our DFT code for the band edges and the permittivity, and pydefect 0.10.1 for the correction"}, "notes": ["Charges from +3 to +1 were calculated, in a supercell of 63 atoms whose images lie 10.2 Å apart. There, at one mean-value k-point, away from Γ, VASP relaxed eight defect structures with PBEsol, and then, with r²SCAN+rVV10, the best at each charge that the defect held. A relaxation stops, often at its first step in the second functional, once it is predicted to gain under 4 meV more in the first or 8 meV in the second, and that gain is counted. One that runs out of steps may have up to 50 meV left. The size correction (after Kumagai and Oba) uses a static permittivity of 7.3 to 10.5 by axis.", "Each charge's spin was chosen at a k-point that splits degenerate levels, and in PBEsol unless another came close there, so a higher one may be the true one. Only its likeliest places were calculated, so a lower one may have been missed. Only the nearest neighbours are listed, so longer bonds may be left out.", "The remaining notes are on the crystal's structure and ground state.", "The gap in r²SCAN+rVV10 is typically 20 to 30% too narrow, by our tests."], "caution": "Some of these results are doubtful; see the notes after them.", "values": {"host_band_gap_eV": 2.13, "stable_charges": [3, 1], "further_charges_may_be_stable": true, "transition_levels": [{"charges": "+3/+1", "above_valence_band_eV": 1.03, "below_conduction_band_eV": 1.1}], "formation_energy_with_fermi_level_at_valence_band_top_eV": {"+3": -2.04, "+2": -0.78, "+1": 0.02}, "formation_energy_with_fermi_level_in_mid_gap_eV": 1.09, "growth_for_these_energies": {"favours_the_defect": "most", "chemical_potentials_from_elements_at_0_K_eV": {"Al": 0.0}, "in_equilibrium_with": ["the phases into which the crystal would decompose, in its place", "elemental Al"]}, "opposite_growth": {"chemical_potentials_from_elements_at_0_K_eV": {"Al": -2.46}, "in_equilibrium_with": ["the phases into which the crystal would decompose, in its place", "solid MgSe from the Materials Project", "solid MgAl₂Se₄ (structure by analogy)", "solid MgSe₂ from the Materials Project"], "adds_to_formation_energy_eV": 2.46}, "capture_of_a_carrier": {"charge_before": 2, "captures": "hole", "zero_phonon_line_eV": 1.27, "relaxation_energy_eV": 1.44, "mean_phonon_energy_meV": 24, "huang_rhys_factor": 60.0, "classical_barrier_to_nonradiative_capture_eV": 0.01, "emission_peak_if_radiative_eV": null, "emission_width_at_300_K_eV": null}}, "structure": {"cell": {"a": 3.873, "c": 16.034}, "sites": [["Mg", "2d", "1/3", "2/3", 0.099], ["Al", "2d", "1/3", "2/3", 0.67], ["Se", "1a", 0, 0, 0], ["Se", "2d", "1/3", "2/3", 0.3956], ["Se", "2d", "1/3", "2/3", 0.8126]], "relaxed_in": "r²SCAN+rVV10", "starting_structure": "a calculated one from the Materials Project"}, "ground_state": {"method": "r²SCAN+rVV10", "program": "our DFT code", "energy_above_hull_meV_per_atom": 17, "magnetic_order": "none"}, "notes_on_the_results": {"notes": ["Aligned by the mean electrostatic potential, HSE06's valence-band top lies 0.30 eV below r²SCAN+rVV10's, and its conduction-band bottom 0.02 eV above r²SCAN+rVV10's, whose gap is 1.81 eV with the supercell's settings. Unless it is said below, a deep level stays put while those edges move, so its depth changes by that edge's shift.", "The level (+3/+1) takes more than one electron at once (negative U), and there the charge +2 lies 0.23 eV higher.", "At a charge of +3, it has 4 Se at 2.32 to 2.38 Å. At a charge of +1, it has 3 Se at 2.36 Å and 3 Al at 2.68 to 2.73 Å.", "These energies put the crystal 17 meV per atom above its competing phases of other formulas, which is within the functional's error, so it is taken as level with them, which narrows the chemical potentials' range or fixes them.", "At a charge of +2 the defect can capture a hole from the valence-band top, which frees 1.27 eV. The atoms then move, by 4.7 amu^½ Å in mass-weighted distance, and give 1.44 eV to phonons, which is more than that, so it gives off no light. Of that relaxation, 0.21 eV is the correction for the cell's size, mostly for the ions' polarisation beyond it. The motion and its forces are only those within the cell. By the forces that set off that motion, the phonons' mean energy is 24 meV, and so the Huang–Rhys factor is 60. The two states' parabolas cross 0.01 eV up, which is the classical barrier to capture without light. Any error in HSE06's gap passes into these energies. This capture is at the level (+3/+2), 1.27 eV above the valence-band top and 0.87 eV below the conduction-band bottom. That isn't among the levels above, since the state at a charge of +2 misses being stable by 0.23 eV where it comes nearest. In that state, with one unpaired electron, it has 3 Se at 2.33 Å. Stiff modes rule the phonons' mean energy, so the Huang–Rhys factor is a lower bound. In our tests in GaN, this method's emission peaks were 0.15 to 0.9 eV too low.", "No run was made at a negative charge, since the search stops where PBEsol shows no level of the defect's own for more electrons, so such a state isn't ruled out. No search was made for a distortion that traps its electron on the host's atoms, and one so light is taken to stay free.", "No charge more negative than +1 was calculated. The defect may rearrange again to take more carriers, so which of those are stable isn't known.", "These numbers aren't settled, and are only for information. With the Fermi level at the valence-band top, the formation energy came out at 2.12 eV at a charge of 0. Counted from the valence-band top, the runs put the level (+1/0) at 2.10 eV.", "With the Fermi level less than 0.68 eV above the valence-band top its energy is below zero, so it would form until it had pushed the Fermi level back."], "on_the_method": {"known_error": "This sort of defect wasn't checked systematically, but donors' levels deeper than 0.1 eV were 0.4 eV from measured ones on average, and anion vacancies' 0.6 eV; formation energies were 0.5 eV off for Schottky and Frenkel pairs, nearly all in halides, and a like calculation of neutral oxygen vacancies was 0.8 eV off."}}, "run_times": {"this_property": ["Our DFT code, r²SCAN single point, 2 runs (9 atoms): 9 s (72 k-points) and 9 s (225 k-points) on 4 vCPUs (AMD EPYC).", "Our DFT code, r²SCAN single point with band energies, 2 runs (9 atoms, 72 k-points): 9 s (bands at 3 k-points) and 12 s (bands at 55 k-points) on 4 vCPUs (AMD EPYC).", "Our DFT code, HSE06 single point with band energies (9 atoms, 72 k-points, bands at 1 k-point): 37 s on 16 vCPUs (AMD EPYC).", "Our DFT code, r²SCAN single point with band energies (9 atoms, 144 k-points, bands at 4 k-points): 7 s on 4 vCPUs (AMD EPYC).", "Our DFT code, r²SCAN DFPT Γ-point phonons, permittivity and Born charges with their ground state (9 atoms, 98 k-points, 300-point k-mesh for the density and further k-points of its own for the field's response): 44 s on 16 vCPUs (AMD EPYC).", "pydefect, finite-size charge corrections, 13 runs: 3 to 4 s each on 4 vCPUs (AMD EPYC), summing to 49 s.", "Its runs, timed or not, include those on the perfect crystal, and any on an element, but not those behind its hull of competing phases."]}}